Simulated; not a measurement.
{"material": "amorphous Si₉₁Mg₉ oxynitride with 41% N", "family": "silicate glasses and oxynitrides", "design": {"base": "Si", "second": "Mg", "second_percent": 9, "third": null, "third_percent": 0, "fourth": null, "fourth_percent": 0, "nitrogen": 41}, "nominal_atomic_percent": {"Mg": 3.48, "N": 25.14, "O": 36.18, "Si": 35.2}, "method": "One cell of this glass, which learned potentials quenched from the melt and DFT then relaxed. One cell's values scatter about the glass's. Springs kept the hot anions from pairing. So fast a quench leaves more disorder than a real glass has, and the composition may really crystallise or unmix. VASP then calculated the cells in r²SCAN+rVV10 at one k-point, without spin. A cell counts as relaxed if no force is over 0.15 eV/Å. A learned potential proposes how the ions follow a strain or a field, and directions in which it slides are pinned. That can leave one cell's modulus a fifth too high. The moduli are Voigt's averages, an upper bound. Neighbours are counted within 1.32 times the cation's usual distance to its three nearest anions, and their means are over the cations. The mean bond length averages each kind of bond's median. The formation energy is from the elements' crystals and molecules, whose runs had their own cutoff and k-meshes, with no correction. The electrons' responses are plain r²SCAN's. The spectrum is of independent electrons on a finer mesh, with the empty bands raised by HSE06's shift. Tauc's line is fitted where α is 30,000 to 200,000 per cm, and no gap is given where it ends well below the cells' lowest transitions. The index is at 633 nm, from ε∞ in a finite field, with that spectrum's dispersion.", "check_against_measurements": {"summary": "Against measurements on dense films and bulk glasses of oxides and oxynitrides, this method's mean error, and its root-mean-square error in a change, were: density 1% low and 5% (45 cases); Young's modulus 18% low and 21% (29 cases); index 1% high and 3% (34 cases); dielectric constant κ 3% low and 37% (76 cases); Tauc gap 13% low and 23% (31 cases, and 1 with no value). Over amorphous materials of all sorts, they were 1% high and 2% for 50 bond lengths, and 1% high and 13% for 53 coordination numbers. No formation energy or thermal conductivity was compared.", "properties": {"density": {"bar": "met", "least_change_taken_as_resolved": "12%"}, "Young's modulus": {"bar": "missed, with an error in a change of 21% (23% among films), against a bar of 11% and 64% for predicting no change", "least_change_taken_as_resolved": "26%"}, "refractive index": {"bar": "missed, with an error in a change of 4.1% among films, against a bar of 3.5% and 19% for predicting no change", "least_change_taken_as_resolved": "7%"}, "dielectric constant κ": {"bar": "missed, with an error in a change of 37% (45% among films), against a bar of 15% and 90% for predicting no change", "least_change_taken_as_resolved": "45%"}, "Tauc gap": {"bar": "missed, with an error in a change of 23%, against a bar of 9% and 39% for predicting no change", "least_change_taken_as_resolved": "26%"}, "mean bond length": {"bar": "missed, with an error in a change of 2.7% among films, against a bar of 2% and 22% for predicting no change", "least_change_taken_as_resolved": "4%"}, "mean coordination number": {"bar": "missed, with an error in a change of 13% (15% among films), against a bar of 10% and 69% for predicting no change", "least_change_taken_as_resolved": "17%"}}}, "atoms_in_the_cell": {"Mg": 4, "N": 26, "O": 37, "Si": 36}, "density_g_per_cm3": 2.79, "youngs_modulus_gpa": 147.856, "mean_coordination": 4.15, "mean_bond_length_angstrom": 1.757, "formation_energy_ev_per_atom": -2.084, "static_dielectric_constant": 6.725, "refractive_index": 1.751, "tauc_gap_ev": 4.971, "bulk_modulus_gpa": 98.707, "shear_modulus_gpa": 59.126, "electronic_dielectric_constant": 3.003, "hse06_gap_between_levels_at_gamma_ev": 4.134, "failures": [], "structure_from_the_learned_potential": {"cubic_cell_side_angstrom": 10.717, "positions_angstrom": {"Mg": [[7.674, 4.281, 3.863], [4.952, 3.286, 3.248], [9.599, 6.376, 5.297], [4.162, 9.433, 6.657]], "N": [[5.567, 7.49, 6.047], [8.946, 4.361, 0.308], [10.59, 5.839, 9.161], [0.316, 4.262, 2.254], [5.981, 1.714, 9.219], [5.177, 5.252, 7.64], [4.663, 1.595, 4.705], [4.647, 6.017, 1.032], [3.609, 0.672, 7.344], [3.705, 3.57, 10.407], [3.298, 6.838, 4.564], [9.681, 1.973, 1.577], [9.062, 1.669, 9.506], [5.934, 7.139, 3.235], [7.432, 2.232, 3.229], [0.641, 6.575, 3.725], [0.62, 3.064, 10.316], [4.139, 9.595, 4.696], [5.365, 4.806, 4.789], [3.726, 0.958, 9.868], [8.798, 5.996, 3.056], [2.04, 5.296, 0.189], [10.222, 3.566, 7.682], [6.057, 7.023, 8.983], [0.811, 5.875, 6.326], [8.06, 5.168, 8.338]], "O": [[9.994, 2.112, 4.42], [7.944, 7.732, 4.732], [8.551, 4.678, 5.683], [9.552, 10.196, 0.6], [1.975, 4.315, 8.329], [7.403, 0.783, 0.785], [7.795, 8.448, 7.05], [10.511, 8.772, 2.497], [9.94, 9.634, 7.686], [0.41, 0.106, 5.486], [1.045, 1.351, 8.442], [5.956, 8.305, 0.668], [3.751, 8.338, 2.261], [1.526, 2.005, 3.319], [8.986, 10.717, 3.176], [6.686, 4.482, 2.132], [3.992, 3.162, 6.724], [2.007, 4.368, 4.437], [1.603, 7.612, 9.656], [3.575, 7.731, 7.848], [8.002, 8.886, 9.575], [7.701, 0.216, 7.832], [10.633, 6.673, 0.999], [1.797, 9.063, 3.922], [5.322, 2.169, 1.305], [10.339, 8.439, 5.255], [6.364, 4.428, 10.184], [6.574, 10.062, 5.251], [1.952, 2.016, 5.768], [7.882, 6.478, 10.698], [5.838, 0.055, 2.794], [7.643, 2.745, 7.334], [3.182, 3.909, 2.273], [2.236, 9.845, 9.097], [8.014, 8.498, 2.145], [1.53, 8.782, 6.959], [5.361, 9.717, 8.262]], "Si": [[10.277, 3.421, 0.943], [4.902, 0.471, 8.634], [0.599, 4.972, 7.718], [5.053, 7.016, 7.635], [7.569, 1.65, 8.551], [8.359, 9.503, 8.103], [0.896, 6.406, 10.44], [6.552, 1.312, 2.068], [3.303, 8.497, 3.825], [5.03, 6.523, 4.61], [1.73, 3.611, 3.028], [5.278, 0.03, 4.335], [9.046, 5.483, 9.707], [9.014, 1.638, 3.174], [0.185, 9.503, 6.385], [7.666, 7.276, 3.167], [10.565, 2.376, 8.926], [4.931, 4.324, 6.301], [7.322, 4.821, 0.752], [3.562, 1.752, 5.978], [0.451, 8.256, 3.83], [0.794, 1.531, 4.756], [3.551, 4.876, 0.87], [6.901, 7.845, 10.176], [2.093, 3.917, 9.908], [1.774, 5.917, 4.898], [8.965, 0.986, 0.38], [2.489, 0.666, 8.72], [6.417, 5.344, 8.824], [4.732, 2.219, 10.441], [10.395, 5.878, 2.447], [5.01, 7.431, 1.734], [6.91, 8.549, 5.714], [9.211, 9.569, 2.06], [8.64, 4.023, 7.154], [2.175, 8.412, 8.42]]}}, "structure_relaxed_by_dft": {"cubic_cell_side_angstrom": 10.71, "positions_angstrom": {"Mg": [[7.688, 4.275, 3.855], [4.968, 3.312, 3.235], [9.587, 6.376, 5.29], [4.15, 9.416, 6.639]], "N": [[5.565, 7.491, 6.048], [8.925, 4.351, 0.326], [10.572, 5.819, 9.161], [0.322, 4.265, 2.251], [5.978, 1.698, 9.215], [5.183, 5.261, 7.626], [4.672, 1.594, 4.706], [4.674, 6.007, 1.021], [3.603, 0.652, 7.33], [3.697, 3.566, 10.403], [3.29, 6.841, 4.562], [9.689, 1.961, 1.579], [9.055, 1.682, 9.498], [5.924, 7.137, 3.23], [7.436, 2.228, 3.22], [0.639, 6.579, 3.729], [0.612, 3.077, 10.306], [4.156, 9.584, 4.677], [5.353, 4.81, 4.787], [3.719, 0.958, 9.849], [8.788, 5.983, 3.048], [2.049, 5.313, 0.176], [10.208, 3.563, 7.664], [6.051, 7.015, 8.992], [0.801, 5.883, 6.328], [8.045, 5.155, 8.337]], "O": [[9.993, 2.122, 4.421], [7.934, 7.71, 4.73], [8.538, 4.682, 5.676], [9.552, 10.182, 0.594], [1.971, 4.314, 8.321], [7.404, 0.788, 0.777], [7.811, 8.433, 7.046], [10.504, 8.754, 2.497], [9.947, 9.628, 7.699], [0.415, 0.122, 5.496], [1.047, 1.362, 8.43], [5.942, 8.32, 0.674], [3.726, 8.322, 2.251], [1.537, 2.006, 3.321], [8.991, 10.702, 3.176], [6.658, 4.479, 2.148], [4.015, 3.143, 6.741], [2.001, 4.372, 4.439], [1.572, 7.616, 9.64], [3.567, 7.717, 7.844], [8.0, 8.876, 9.577], [7.704, 0.211, 7.822], [10.619, 6.672, 1.0], [1.793, 9.07, 3.941], [5.32, 2.17, 1.3], [10.32, 8.45, 5.256], [6.349, 4.401, 10.177], [6.582, 10.055, 5.25], [1.962, 2.03, 5.766], [7.851, 6.462, 10.695], [5.848, 0.052, 2.787], [7.621, 2.741, 7.32], [3.185, 3.921, 2.27], [2.218, 9.839, 9.084], [8.009, 8.485, 2.137], [1.54, 8.782, 6.939], [5.364, 9.692, 8.244]], "Si": [[10.269, 3.417, 0.947], [4.9, 0.456, 8.621], [0.591, 4.968, 7.712], [5.06, 7.023, 7.638], [7.563, 1.647, 8.543], [8.361, 9.491, 8.105], [0.883, 6.406, 10.429], [6.551, 1.312, 2.06], [3.296, 8.499, 3.819], [5.022, 6.525, 4.613], [1.732, 3.616, 3.028], [5.291, 0.033, 4.33], [9.029, 5.46, 9.708], [9.015, 1.632, 3.174], [0.185, 9.506, 6.385], [7.657, 7.264, 3.162], [10.558, 2.386, 8.914], [4.94, 4.311, 6.301], [7.298, 4.806, 0.76], [3.569, 1.747, 5.979], [0.45, 8.257, 3.835], [0.801, 1.541, 4.757], [3.552, 4.882, 0.862], [6.888, 7.844, 10.179], [2.09, 3.92, 9.902], [1.772, 5.921, 4.905], [8.97, 0.983, 0.374], [2.484, 0.664, 8.707], [6.402, 5.334, 8.827], [4.724, 2.212, 10.428], [10.389, 5.877, 2.449], [5.001, 7.43, 1.732], [6.911, 8.538, 5.718], [9.208, 9.555, 2.054], [8.623, 4.021, 7.148], [2.169, 8.405, 8.412]]}}, "run_times": ["melt and quench on the learned potential PET-MAD-S 1.6 (with VASP's single points, to correct its pressure), 6 runs (96 to 103 atoms): 7,192 to 8,118 s each on 4 vCPUs (AMD EPYC).", "r²SCAN+rVV10 relaxation in VASP, 6 runs (96 to 103 atoms): 232 to 325 s each on 16 vCPUs (AMD EPYC, Intel Xeon).", "r²SCAN response to a field in VASP, 4 runs (96 to 103 atoms): 570 to 1,436 s each on 16 vCPUs (AMD EPYC, Intel Xeon).", "r²SCAN response to a field in VASP (again, by damped steps, as the Born charges had missed their sum rule) (103 atoms): 1,946 s on 16 vCPUs (AMD EPYC).", "r²SCAN+rVV10 force constants in VASP, 4 runs (96 to 103 atoms): 474 to 603 s each on 16 vCPUs (AMD EPYC).", "r²SCAN+rVV10 elastic constants in VASP, 6 runs (96 to 103 atoms): 573 to 889 s each on 16 vCPUs (AMD EPYC, Intel Xeon).", "HSE06 levels in VASP, 4 runs (96 to 103 atoms): 92 to 165 s each on 16 vCPUs (AMD EPYC, Intel Xeon).", "r²SCAN optical spectrum in VASP, 4 runs (96 to 103 atoms): 369 to 601 s each on 16 vCPUs (AMD EPYC, Intel Xeon)."]}